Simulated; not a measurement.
{"formula": "Na2NbF7", "space_group": "C2/c", "property": "electric field gradients and quadrupole couplings", "method": {"name": "r²SCAN", "program": "dft", "known_error": "In our tests on 74 crystals, 83 quadrupole couplings of various elements lay typically 10% from the measured ones, and within 25% four times in five, though small ones can be far off."}, "notes": ["The gradients are for atoms at rest. Vzz is the tensor's principal value of largest size. A coupling is the size of eQVzz/h, for the isotope's tabulated quadrupole moment Q (Stone, IAEA, INDC(NDS)-0833, 2021). A site's number counts its element's sites in the structure's order.", "The remaining notes are on the crystal's structure and ground state.", "The gap of a halide in r²SCAN is typically 25 to 35% too narrow, by our tests."], "caution": "Some of these results are doubtful; see the notes after them.", "structure": {"cell": {"a": 12.255, "b": 6.227, "c": 8.457, "beta": 126.19}, "sites": [["Na", "8f", 0.1863, 0.0806, 0.2866], ["Nb", "4e", 0, 0.6207, 0.25], ["F", "4e", 0, 0.9432, 0.25], ["F", "8f", 0.0801, 0.3182, 0.0229], ["F", "8f", 0.1215, 0.3751, 0.3833], ["F", "8f", 0.1633, 0.2974, 0.7721]], "relaxed_in": "r²SCAN", "starting_structure": "a calculated one from the Alexandria database"}, "values": {"sites": {"Na": {"Vzz_1e21_V_per_m2": -0.75, "asymmetry": 0.96, "Vzz_axis": "towards a neighbouring F", "isotope": "23Na", "quadrupole_coupling_size_MHz": 1.89, "highest_NQR_line_MHz": 1.08}, "Nb": {"Vzz_1e21_V_per_m2": -5.86, "asymmetry": 0.89, "isotope": "93Nb", "quadrupole_coupling_size_MHz": 45.4, "highest_NQR_line_MHz": 7.06}, "F1": {"Vzz_1e21_V_per_m2": 9.05, "asymmetry": 0.09}, "F2": {"Vzz_1e21_V_per_m2": 7.58, "asymmetry": 0.42}, "F3": {"Vzz_1e21_V_per_m2": 9.18, "asymmetry": 0.27}, "F4": {"Vzz_1e21_V_per_m2": 8.4, "asymmetry": 0.36}}}, "ground_state": {"method": "r²SCAN", "program": "dft", "energy_above_hull_meV_per_atom": 4, "magnetic_order": "none"}, "notes_on_the_results": {"notes": ["Where the asymmetry is near 1, Vzz's sign and axis say little."]}, "run_times": {"this_property": ["r²SCAN single point with electric field gradients (20 atoms, 144 k-points): 10 s on 16 vCPUs (Intel Xeon)."]}}